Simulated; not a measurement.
{"formula": "NbFeCoZn", "space_group": "F-43m", "property": "orbital make-up of the electronic states", "method": {"name": "r²SCAN, with Löwdin's projections of the states", "program": "our DFT code", "known_error": "In our tests on 61 crystals, our DFT code and VASP agreed within 0.05 eV on a centre and 1 point on a share nine times in ten, but another choice of orbitals often changes a share by 10 to 60% of itself, and typically moves a centre by 0.1 eV, or by 0.3 for an early metal's d and 0.7 for a metal's p."}, "notes": ["Our DFT code projects the states on free atoms' orbitals, made orthogonal by Löwdin's method, and our own script averages over energy, so counts and shares are approximate.", "A shell's centre is the mean energy of the middle 80% of its filled states, over all its element's atoms, and its marks are the means around their 10% and 90% points. Its count includes its share of the bonds, so a formally empty shell has one too.", "In our tests against measurement (in arXiv:1505.05245 and arXiv:2007.11150), r²SCAN put the d states of Zn and Cd 1.6 to 3.2 eV too high.", "Energies are from the Fermi level, and states are counted down to −12 eV, or −17 for Nb 4d and Zn 3d. A shell may have gaps between its marks, so its centre is a mean and needn't be a level. Weight in a distant band can pull a mark far out, and the centre too.", "Densities of states are of both spins, and are converged to about 5%, except beside narrow peaks and in dips. Those at the Fermi level are averaged over about 0.1 eV, so beside a steep edge they take in its tail.", "The rest of the states lies in shells that aren't named, such as most elements' outer s, or in no orbital, as between the atoms. Most metals' empty p shells aren't projected on, so their neighbours' counts and shares take in part of that weight.", "The remaining notes are on the crystal's structure and ground state.", "r²SCAN puts the magnetic metals Cr, Fe and Co too low in energy beside many of their compounds, so one that has been made can seem unstable, most of all where that element is among its competing phases.", "r²SCAN can give a metal moments that are too large, or that the real one lacks, and can choose the wrong order."], "caution": "The crystal's structure or ground state is in some doubt; see the notes after the results.", "structure": {"cell": {"a": 5.96}, "sites": [["Nb", "4a", 0, 0, 0], ["Fe", "4c", 0.25, 0.25, 0.25], ["Co", "4d", 0.75, 0.75, 0.75], ["Zn", "4b", 0.5, 0.5, 0.5]], "relaxed_in": "r²SCAN", "starting_structure": "a calculated one from the Open Quantum Materials Database"}, "values": {"filled_shells": {"Nb 4d": {"electrons_per_atom": 4.7, "centre_eV": -2.48, "lower_mark_eV": -5.2, "upper_mark_eV": -0.8}, "Fe 3d": {"electrons_per_atom": 6.9, "centre_eV": -2.0, "lower_mark_eV": -3.8, "upper_mark_eV": -0.5}, "Co 3d": {"electrons_per_atom": 7.8, "centre_eV": -2.26, "lower_mark_eV": -3.8, "upper_mark_eV": -0.9}, "Zn 3d": {"electrons_per_atom": 9.9, "centre_eV": -7.12, "lower_mark_eV": -7.3, "upper_mark_eV": -6.8}}, "states_at_the_fermi_level_per_eV_per_atom": 0.45, "mean_states_per_eV_per_atom_in_ranges_from_the_fermi_level": {"−1.5 to 0 eV": 1.21, "−0.3 to 0 eV": 0.58, "0 to 0.3 eV": 0.46, "0 to 1.5 eV": 0.49}, "shares_at_the_fermi_level_percent": {"Fe 3d": 44, "Co 3d": 21, "Nb 4d": 14, "Zn 3d": 1, "the rest": 20}, "states_at_the_fermi_level_per_eV_per_atom_of_its_element": {"Nb 4d": 0.25, "Fe 3d": 0.79, "Co 3d": 0.37, "Zn 3d": 0.015}}, "ground_state": {"method": "r²SCAN", "program": "our DFT code", "energy_above_hull_meV_per_atom": 144, "magnetic_order": "antiferromagnetic"}, "notes_on_the_results": {"notes": ["Within 1.5 eV of the Fermi level the density of states, per eV and atom and averaged over about 0.1 eV, is highest (1.81) at −1.10 eV. It stays above half of that from −1.93 to −0.43 eV, which reaches beyond those 1.5 eV. Within 1.5 eV of the Fermi level it is lowest (0.31) at +0.45 eV.", "The remaining notes are on the crystal's structure and ground state.", "In its magnetic order, a distortion strains the crystal by up to 2.0%, which is averaged out in the structure that is given."]}, "run_times": {"this_property": ["Our DFT code, r²SCAN single point with density of states (16 atoms, 7×7×7 k-mesh, 12×12×12 k-mesh for the density of states, spin-polarised): 2.5 min on 16 vCPUs (AMD EPYC)."]}}